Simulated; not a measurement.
{"formula": "ZnMn3O7·3H2O", "space_group": "R-3", "property": "effective masses", "method": {"name": "r²SCAN+U+rVV10 without spin–orbit coupling or phonons, as the bare bands' conductivity masses, averaged over each edge's carriers at 300 K", "program": "The DFT code and BoltzTraP2 26.3.1"}, "notes": ["A carrier's mass is the harmonic mean over directions.", "The distance to the next band is the least at one k-point, among the states within 0.1 eV of the edge.", "A density-of-states mass is that of one band with both spins which would hold as many carriers.", "The moments are held in their order, which a real crystal may have lost at 300 K. Another order, even of nearly the same energy, can halve or double a heavy mass.", "These masses can depend strongly on the U, and with the same U two codes differed by a quarter in one of our tests. Real carriers in such a crystal may hop as small polarons, which are left out.", "Coordinates of k are in the reciprocal axes of the conventional cell.", "The remaining notes are on the crystal's structure and ground state.", "In our tests on oxides, the gap in r²SCAN with a U missed measured ones by 0.5 eV on average, and was about as often too wide as too narrow.", "r²SCAN+U+rVV10 can choose the wrong magnetic order, or give one to a crystal that really has none."], "caution": "Some of these results are doubtful; see the notes after them.", "structure": {"cell": {"a": 7.527, "c": 20.405}, "sites": [["Zn", "6c", 0, 0, 0.1015], ["Mn", "18f", 0.0514, 0.2435, 0.666], ["O", "6c", 0, 0, 0.2871], ["O", "18f", 0.0445, 0.2389, 0.3812], ["O", "18f", 0.0544, 0.2595, 0.9488], ["O", "18f", 0.0647, 0.2493, 0.1649], ["H", "18f", 0.0221, 0.7121, 0.5215], ["H", "18f", 0.0032, 0.7739, 0.7925]], "relaxed_in": "r²SCAN+U+rVV10 (U = 1.7 eV on Mn)", "starting_structure": "a measured one from the Crystallography Open Database"}, "values": {"electron_mass_mₑ": 3.1, "electron_masses_by_direction_mₑ": {"in the ab plane": 2.2, "along c": 13}, "electron_density_of_states_mass_mₑ": 5.9, "effective_density_of_conduction_states_at_300_K_per_cm3": 3.6e+20, "conduction_bottom_at": "near k = (0.45, −0.28, 0.26)", "distance_to_the_next_conduction_band_of_its_spin_eV": 0.0, "distance_to_the_conduction_bottom_of_the_other_spin_eV": 0.4, "hole_mass_mₑ": 9.3, "hole_masses_by_direction_mₑ": {"in the ab plane": 10, "along c": 7.8}, "hole_density_of_states_mass_mₑ": 9.0, "effective_density_of_valence_states_at_300_K_per_cm3": 6.7e+20, "valence_top_at": "zone-boundary point k = (0, 0.5, 1)", "distance_to_the_next_valence_band_of_its_spin_eV": 0.0, "distance_to_the_valence_top_of_the_other_spin_eV": 0.42}, "ground_state": {"method": "r²SCAN+U+rVV10", "program": "dft", "energy_above_hull_meV_per_atom": 0, "magnetic_order": "ferromagnetic", "kind_of_order_is_decided_in_this_method": false}, "notes_on_the_results": {"notes": ["The remaining notes are on the crystal's structure and ground state.", "The magnetic order is undecided, since the lowest states are too close to rank with confidence.", "The gap depends on the order: in r²SCAN+U+rVV10 and on the same k-points, another state, with opposed spins and no net moment, has a gap that is 0.07 eV wider."], "on_the_method": {"known_error": "We have no test on magnets or on bands as narrow as its electrons' and holes', whose masses depend strongly on the functional and the U, and whose real carriers often hop as small polarons."}}, "run_times": {"this_property": ["r²SCAN+U+rVV10 single point with band energies, 11 runs (40 atoms, 128 k-points, spin-polarised): from 18 s (bands at 1 k-point) to 72 s (bands at 133 k-points) on 16 vCPUs (AMD EPYC), summing to 9.3 min.", "BoltzTraP2, band interpolation and Boltzmann transport (40 atoms, 15 bands, 624 irreducible k-points): 29 s on 4 vCPUs (Intel Xeon).", "Together these used 2.5 vCPU-hours."]}}